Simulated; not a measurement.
{"formula": "KHF", "space_group": "C2/m", "property": "relaxed structure and formation energy", "method": {"name": "r²SCAN+rVV10", "program": "dft", "known_error": "On layered crystals in our tests, it missed measured formation enthalpies by 0.08 eV per atom and volumes by 1.9% on average; but in 131 F-rich crystals, r²SCAN+rVV10, mostly without a U, made every volume smaller than the measured one, by 6% on average. Its competing phases and elements may have used any of our builds. Put on one zero, their energies agreed within 0.13 meV per atom in nine of ten, but about one magnetic run in fifty ended in another state."}, "notes": ["A learned potential took the relaxation's first steps, and DFT finished it. No distortion of lower symmetry was looked for, except any that an order of spins or orbitals brings, so the crystal may be unstable against one.", "The hull is built from a list of measured and predicted phases of these elements, in the same method. Most of those were relaxed by a learned potential and then loosely by DFT, which in a few left the potential's cell as it was.", "The formation energy leaves out zero-point energy, which matters with so much hydrogen.", "The formation energy is relative to bcc K, H₂ molecules and F₂ molecules.", "Our list of phases has no other structure of this formula, so none was compared.", "The gap in r²SCAN+rVV10 is typically 20 to 30% too narrow, by our tests."], "values": {"formation_energy_eV_per_atom": -1.929, "energy_above_hull_meV_per_atom": 50, "cohesive_energy_eV_per_atom": 3.31, "band_gap_eV": 6.67, "gap_is_direct": false, "least_direct_gap_eV": 6.86, "density_g_per_cm3": 1.95, "volume_Å3_per_atom": 16.79, "magnetic_order": "none", "dimensions_of_bonding": 3, "is_polar": false, "nearest_neighbours_Å": {"H–H": 0.75, "H–F": 2.31, "K–F": 2.59}, "neighbours": {"K": "5 F (2 at 2.59 and 3 at 2.61 Å) and 2 H at 2.96 Å", "H": "1 H at 0.75 Å and 2 K at 2.96 Å", "F": "1 H at 2.31 Å and 5 K (2 at 2.59 and 3 at 2.61 Å)"}, "shortest_distances_of_other_pairs_Å": {"K–K": 3.66}, "lowest_mixture_of_other_formulas": [{"formula": "KF", "space_group": "Fm-3m", "share_of_atoms": 0.667, "formation_energy_eV_per_atom": -2.967, "structure_is_from": "the Materials Project"}, {"formula": "H2", "space_group": "I4/mmm", "share_of_atoms": 0.333, "formation_energy_eV_per_atom": -0.004, "structure_is_from": "the Materials Project"}], "energy_above_that_mixture_meV_per_atom": 50}, "structure": {"cell": {"a": 14.915, "b": 3.658, "c": 3.694, "beta": 88.38}, "sites": [["K", "4i", 0.1599, 0, 0.2594], ["H", "4i", 0.4796, 0, 0.4421], ["F", "4i", 0.3347, 0, 0.2387]], "relaxed_in": "r²SCAN+rVV10", "before_relaxation": {"source": "a calculated one from the Alexandria database", "space_group": "C2/m", "cell": {"a": 15.278, "b": 3.741, "c": 3.77, "beta": 90.06}, "sites": [["K", "4i", 0.1604, 0, 0.251], ["H", "4i", 0.4789, 0, 0.4463], ["F", "4i", 0.3355, 0, 0.2464]]}}, "notes_on_the_results": {"notes": ["The relaxed crystal is itself among the listed phases, one from Alexandria.", "No moments survive from a start with parallel spins.", "The band gap is indirect, from the zone-boundary point k = (1, 0, 0) to the zone-boundary point k = (0, 0, 0.5). The least direct gap lies at the zone-boundary point k = (0, 0, 0.5). Here k is in the reciprocal axes of the conventional cell."]}, "run_times": {"relaxation_and_ground_state": ["The learned potential PET-MAD, first guess at the structure, which DFT may not use (6 atoms): 9 s on 4 vCPUs (AMD EPYC).", "r²SCAN+rVV10 single point (6 atoms, 100 k-points, spin-polarised): 8 s on 4 vCPUs (Intel Xeon).", "r²SCAN+rVV10 relaxation (6 atoms, 100 k-points, 10 steps): 23 s on 4 vCPUs (Intel Xeon).", "r²SCAN+rVV10 relaxation (6 atoms, 384 k-points, 2 steps): 7 s on 16 vCPUs (Intel Xeon).", "r²SCAN+rVV10 single point with band energies, 2 runs (6 atoms, 100 k-points): 6 s (bands at 25 k-points) and 9 s (bands at 180 k-points) on 4 vCPUs (Intel Xeon).", "Together these used 5.5 vCPU-minutes."]}}